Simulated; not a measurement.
{"formula": "AgPO3", "space_group": "P2_1/c", "property": "point defect", "of": {"defect": "interstitial Li"}, "method": {"name": "DD-RSH-CAM supercell at one k-point, with the atoms held where r²SCAN left them after a search in PBEsol, and corrected for its size", "program": "VASP 6.6.1, with our DFT code for the band gap and the permittivities, and pydefect 0.10.1 for the correction"}, "notes": ["Charges from +1 to −1 were calculated, in a supercell of 80 atoms whose images lie 10.4 Å apart. There, at one mean-value k-point, away from Γ, VASP relaxed seven defect structures with PBEsol, and then, with r²SCAN, the best at each charge that the defect held. A relaxation stops, often at its first step in the second functional, once it is predicted to gain under 4 meV more in the first or 8 meV in the second, and that gain is counted. One that runs out of steps may have up to 50 meV left. The size correction (after Kumagai and Oba) uses a static permittivity of 7.1 to 10.5 by axis.", "A charge more negative than 0 would be unusual for this defect, and isn't counted.", "Only its likeliest places were calculated, so a lower one may have been missed. Only the nearest neighbours are listed, so longer bonds may be left out.", "In our tests on nine oxides of Zn, Cd or main-group metals, DD-RSH-CAM's gap was always wider than the measured one, by 0.7 eV on average. So this gap may be too wide, and levels may lie nearer one edge or both than is given.", "The remaining notes are on the crystal's structure and ground state.", "A crystal with this formula and space group has been made, but this one began from another, predicted structure, and needn't have the same arrangement of atoms.", "r²SCAN puts Cu's and Ag's filled d levels too high, so such a compound's gap is typically 0.8 to 1.5 eV too narrow, and can close."], "caution": "Some of these results are doubtful; see the notes after them.", "structure": {"cell": {"a": 5.825, "b": 4.278, "c": 11.272, "beta": 109.72}, "sites": [["Ag", "4e", 0.1685, 0.139, 0.4222], ["P", "4e", 0.3563, 0.6277, 0.6709], ["O", "4e", 0.1174, 0.4928, 0.6679], ["O", "4e", 0.4335, 0.6309, 0.2868], ["O", "4e", 0.3842, 0.7256, 0.0565]], "relaxed_in": "r²SCAN", "starting_structure": "a calculated one from the Alexandria database"}, "values": {"host_band_gap_eV": 5.99, "stable_charges": [1, 0], "further_charges_may_be_stable": true, "transition_levels": [{"charges": "+1/0", "above_valence_band_eV": 5.44, "below_conduction_band_eV": 0.55}]}, "ground_state": {"method": "r²SCAN", "program": "our DFT code", "energy_above_hull_meV_per_atom": 14, "magnetic_order": "none"}, "notes_on_the_results": {"notes": ["VASP then ran DD-RSH-CAM on three of the defect's structures and on the perfect cell, with the atoms held. Those are the states that were stable in r²SCAN or might become so, and the hybrid hasn't tested any other charge. The valence-band top is the perfect cell's highest level, moved by r²SCAN's step from its k-point to the true top, and the gap of 6.0 eV is DD-RSH-CAM's by our DFT code. DD-RSH-CAM's share of exact exchange falls from 100% at short range to 32% at long range, which is the inverse of the crystal's electronic permittivity, and is half way between at 0.3 Å.", "As the Fermi level rises through the gap, the defect's charge seems to go from +1 to 0, then −1. (+1/0) lies 5.44 eV above the valence-band top and 0.55 eV below the conduction-band bottom. (0/−1) isn't settled, and came out 5.93 eV above the valence-band top and 0.06 eV below the conduction-band bottom.", "Counting from the valence-band top, the study from r²SCAN's energies, in HSE06's gap of 3.8 eV, has (+1/0) at 3.14 eV. That puts (+1/0) 0.68 eV below HSE06's conduction-band bottom. That study's energy at a charge of 0 isn't plain r²SCAN's, whose self-interaction tends to spread a carrier. The trapped electron's energy is taken from its orbital, as calculated in the same structure without that carrier.", "At a charge of +1, it has 3 O at 1.83 to 2.00 Å, and 2 Ag atoms have moved 0.6 to 0.7 Å away from it. At a charge of 0, with one unpaired electron and 64% of the atoms' spin on two Ag, it has 3 O at 1.89 to 2.06 Å, and one Ag atom has moved 1.0 Å away from it. At a charge of −1, it has 2 O at 1.87 to 1.92 Å, and 2 Ag atoms have moved 0.9 to 1.0 Å off their sites.", "With self-interaction taken out, the study in r²SCAN traps an electron 0.68 eV from the conduction-band bottom, at a charge of 0. Methods can differ by half an eV or more on such a carrier, even on one structure.", "At a charge of −1 the defect has more electrons than its kind usually holds. The extra electrons may be trapped on the host's atoms beside it, and no run shows whether they would be lower if trapped far away.", "No starting structure put a second electron into the first one's distortion, so a state with two may lie lower than any here, which would deepen its level or add one.", "The remaining notes are on the crystal's structure and ground state.", "The crystal's relaxation moved far from the starting structure.", "The crystal lies 14 meV per atom above another structure of this formula, a measured one (COD 2229539) in space group P2_1/c too but with its atoms arranged differently."], "on_the_method": {"known_error": "This sort of defect wasn't checked systematically, but donors' levels deeper than 0.1 eV were 0.4 eV from measured ones on average, and anion vacancies' 0.2 eV."}}, "run_times": {"this_property": ["Our DFT code, r²SCAN DFPT permittivity and Born charges with their ground state (20 atoms, 60 k-points, further k-points of its own for the field's response): 16 s on 16 vCPUs (AMD EPYC).", "Our DFT code, RPA@r²SCAN dielectric matrix at one q-point with its ground state (20 atoms, 4 k-points, 1,103 empty bands, 150 eV screening cutoff): 25 s on 16 vCPUs (AMD EPYC).", "Our DFT code, DD-RSH-CAM single point (20 atoms, 40 k-points): 84 s on 16 vCPUs (Intel Xeon).", "Our DFT code, r²SCAN single point (20 atoms, 36 k-points): 13 s on 4 vCPUs (Intel Xeon).", "Our DFT code, r²SCAN single point (20 atoms, 150 k-points): 10 s on 16 vCPUs (Intel Xeon).", "Our DFT code, HSE06 single point (20 atoms, 40 k-points): 70 s on 16 vCPUs (Intel Xeon).", "Our DFT code, r²SCAN single point with band energies (20 atoms, 80 k-points, bands at 4 k-points): 25 s on 4 vCPUs (Intel Xeon).", "Our DFT code, r²SCAN DFPT Γ-point phonons, permittivity and Born charges with their ground state (20 atoms, 60 k-points, further k-points of its own for the field's response): 87 s on 16 vCPUs (Intel Xeon).", "pydefect, finite-size charge corrections, 12 runs: 1 to 3 s each on 4 vCPUs, summing to 21 s.", "Its runs, timed or not, include those on the perfect crystal, and the semilocal search for the defect's structures."]}}